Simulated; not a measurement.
{"film": "Co", "face": "Co(0001)", "precursor": "Co(Me-amd)2", "co_reactants": ["HCOOH"], "abbreviations": {"HMe-amd": "N,N'-dimethylacetamidine, C4H10N2", "Me-amd": "N,N'-dimethylacetamidinate, C4H9N2"}, "about": "A calculated cycle of thermal atomic layer deposition (ALD), in growth on one face of the film itself, so it says nothing of nucleation on another material. Its values are calculated, and use a measurement only where they say so. The precursor and the process may never have been tried, and volatility wasn't calculated. * marks an adsorbed species, (g) a gas and (s) a solid. Formulas show which atoms are joined, and no multiple bonds.", "caveat": "In rev-vdW-DF2's tests of this slab with Cl, CO and an adatom, a finer k-mesh than the energies' moved an energy of adsorption by up to 0.02 eV (1.2%), a wider cell (where the site was the same) by 0.01 eV (0.7%), and more held layers by 0.02 eV (0.9%), where the percentages are of those energies' mean size. r²SCAN+rVV10 makes the clean slab a stronger magnet than rev-vdW-DF2 does (1.80 μB an atom against 1.67), and can stand apart on it: counted from CH₄ and H₂, it puts a C atom 0.67 eV higher, against at most 0.13 on the pure metals without spin.", "series": ["Thermal ALD on Co(0001) with HCOOH, in which the metal's precursor changes", "Thermal ALD on Co(0001) from Co(Me-amd)2, in which the co-reactant changes", "Thermal ALD from Co(Me-amd)2 and HCOOH, in which the film or its face changes"], "conditions": "Co(Me-amd)2 at 10 Pa for 2 s, then HCOOH at 100 Pa for 10 s, each followed by 5 s in vacuum.", "method": {"slab": "The slab was cut from the crystal at rev-vdW-DF2's lattice (a = 2.478, c = 4.003 Å), and is 6.0 Å thick, with its lowest 50% of atoms held. It's a magnet in rev-vdW-DF2, with up to 1.7 μB on an atom, and the learned potentials that proposed its structures take no spin.", "dft": "Plane-wave PAW DFT in our DFT code. Each adsorbed fragment and each step was calculated alone on a slab about 11 to 14 Å wide. Learned potentials proposed poses and paths, and rev-vdW-DF2 gave the structures and the adsorbates' harmonic vibrations. r²SCAN+rVV10, optB88-vdW and RPBE are single points on those. optB88-vdW is close kin to rev-vdW-DF2, so their agreement shows little. RPBE has no dispersion, and can leave a molecule unbound on those structures, which acts as a false barrier to its landing, so its kinetics means little for bulky precursors.", "network": "The steps were listed by rule: the loss of each ligand, the scissions of small fragments, chosen transfers of H and of ligands, and the ways to volatile products. A step outside that list may be faster. A metal complex or silane that any of our cycles doses is taken only in the pose in which it lands, even where a step makes it on the face. Some have a form that is lower by 0.2 to about 2 eV, so such a step can be far too slow. A larger ligand breaks down only by the one or two routes that a rough search with the learned potential PET-MAD found easiest, and takes H in one order. That choice matters: for one Ru precursor, adding other cycles' carbon fragments cut the growth 7 to 600 times, and the precursor's own deposition thousands of times.", "rates": "Harmonic transition-state theory, on the adsorbates' own modes less a saddle's lowest, with those under 50 cm⁻¹ raised to that, and ideal gases with their full entropy. There's no tunnelling, and equivalent paths count once. Diffusion and a molecule's landing in its adsorbed state are assumed to have no barrier. An atom joins or leaves a solid, with no barrier, as a bare adatom. On a flat face a lone one usually lies well above the solid, so the last ligand may leave more easily at a real step or island. A metal atom can also do so with one of the face's O, as at a kink, and in a further run with one halogen. Either can give etching, which may or may not be real. Where DFT's layers of a compound film's own elements, or of Al or Zn, gather into islands, atoms also pass straight between those and the solids, which can speed etching as well as growth, though a step's values are a lone adatom's. Other atoms first have to leave theirs.", "simulation": "Our own mean-field rate equations, with 15 sites a nm² and nothing fitted to measurements, ran from the clean face for up to 100 cycles. Residues can go on building up for thousands, so even a growth that isn't marked as still changing may later fall, or stop. By-products never return, one with a metal, Si or B but no C or H leaves no faster than its vapour pressure in that functional allows (where it isn't also a reactant, and the calculated solids and 100 Pa of O2 can make it up; RPBE's is often many powers of ten above the others', and can give false etching), and the face keeps its structure. In a cycle, residues stay on top and block the face, and a solid that their chemical potentials favour is only noted. The precursor was also run by itself, on the steps that all its cycles on this face share, and once more with its metal's carbides, nitrides, oxides and phosphides free to grow and one atomic layer of the film within reach. Any carbon of its own can also become graphite, with no barrier, in a third such run, and in no other. In those three its own O, and its N except on a nitride, are crowded as its other fragments are. No other solid has a surface of its own, so the model can miss the growth of an oxide that ends a real window. The cycles ended sooner only where they repeated exactly, or were very slow to integrate. Any others are marked as still changing if their deposit varied by over 5% plus 0.005 atoms a nm² in the last 30, unless they swing. A swing's mean can depend on the time steps. Bare foreign adatoms that are under 1e-20 a site name no solid, unless the face also holds islands of them, or bare carbon chains.", "crowding": "A fragment's binding weakens as in DFT's layers of it, or of one with the same two or more atoms other than H, and steeply beyond the densest, which a small cell can make too sharp for a large ligand. Any other, and NH3, is raised by the layer's spreading pressure times its van der Waals footprint, and if it's volatile by at most its binding. Any attraction in DFT's layers is left out, unless single atoms gather into islands. A gas with a calculated vapour pressure counts as volatile above 1e-4 Pa, a sharp switch that can itself start or stop the growth. Only this cycle's own layers lend their curves, so another cycle on this face may crowd the same fragment differently. A molecule that may lie on top of the layer takes almost no room, so one that evaporates slowly can pile up past a layer. A metal complex's saddle is raised as its reactants are, and any other by the mean of its two sides. There are no hydrogen bonds between unlike species, so NH3 and H2O are hindered too much. In 5678 of our rev-vdW-DF2 calculations of a fragment or a saddle in a layer of another, made after this rule was chosen, the mean rise was 0.52 eV, and 0.80 eV by this rule, whose mean error was 0.50 eV (77% of the rises' mean size). 40% of those layers were of O, CO, Cl or F, and 75% on pure metals. A full layer can jam, since a step's products need their whole size in it, which can give a false lack of growth. Growth can be very sensitive to those sizes: making one residue 7% smaller cut one cycle's a hundredfold, and giving fragments that differ only in H their own sizes, in place of one, moved some onsets by over 200 K, in several functionals alike. The model also assumes that H crowds only H, that bare metal atoms crowd only each other, that a co-reactant's own O, N, halogen, Si, B, Al or Zn species crowd only each other (but for O beside a halide or oxide precursor), and that all the rest crowd each other. In DFT's layers those groups do crowd each other. The assumption stands in for a real layer's defects and for reactions on top of it, so the groups' amounts can add up to more than a real face holds. One further run has a single group. Where a layer was calculated in two cells, and its lone fragment binds more strongly in the wider one than in the narrower, that gain is left out, as is any smaller repulsion."}, "checks_against_measurements": ["This model missed our pass mark against published processes (70% of each outcome right, and temperatures within 50 K, better than guessing their median and 75% in order). So did an earlier version, whose cases guided its changes. It ran at its own doses, on flat faces, and is fitted to no case, but wasn't built blind to any. Growth counted, self-limited or not, at any temperature that the paper tried, unless one foreign solid stayed favoured. The figures are rev-vdW-DF2's. Its new cases are too few for a pass. Of 6 processes that grew the metal, it grew it in 3, but all of those are just old cases with one more dose. In 6 that grew an oxide or a nitride, it grew no metal, but nothing else either. For 7 precursors, its temperatures of decomposition were a mean 219 K from the published ones (42% of the absolute temperature; +162 K with its sign), or 120 K (23%; +40 K) if their carbon can become graphite, against 85 K for guessing their median. Many of the published ones are only upper bounds, and one is disputed. On the old cases, which are no test of the changes, it grew the metal in 19 of the 24 that did (RPBE in 4, and rev-vdW-DF2 in 2 if every adsorbate crowds every other), and wrongly in 3 of the 11 that didn't. It was off by 78 K (16%; +58 K) in 18 lowest reported temperatures of growth, against 47 K for guessing, and by 267 K (50%; +255 K) in 8 of decomposition, or 126 K (24%; +37 K) with graphite, against 86 K. Temperatures outside 50 to 650 °C count as those ends, and without graphite 9 of the 15 precursors didn't decompose below 650 °C. Most of the processes that grew the metal burn the ligands of Ru, Rh or Ir, and none confirms the model's growth from a chloride, or of a silicide or an aluminide.", "The model also missed our pass mark on published processes for Co, Cu, Ni, Pt, W and four nitrides, with no silicide or aluminide among them. They were listed beforehand, but the model was then changed after runs on closely related cycles, and a few weren't calculated. In rev-vdW-DF2 it grew the metal in 13 of 15 that did (7 if every adsorbate crowds every other, and 4 in RPBE), though two of those were only a Cu precursor's own decomposition. The count stayed at 13 until more of nitrogen's steps were added, which made it 14, but that came after these results had been seen, so the gain is no test. It grew the metal in just 2 of 12 more that had been set aside as poorer tests. It grew a conducting nitride in 2 of 10 that did, and only from 450 °C. Of 28 that gave an oxide, another nitride or nothing, it wrongly grew the conductor in 11 (4 with that crowding), and nothing in 14. With O₂ or O₃ as the only co-reactant, all 12 processes of Co, Cu, Ni and W really gave oxides, but it gave the metal in 7. It was off by a mean 122 K (23% of the absolute temperature; +89 K with its sign) in 11 lowest reported temperatures of growth, most of all on the nitrides, against 79 K for guessing their median. In 11 temperatures of decomposition, many only bounds and none on Cu or Ni, it was off by 264 K (51%; +264 K), or 135 K (26%; +84 K) with graphite, against 66 K. Those figures count as 650 °C the 2 that didn't grow below that, and the 7 that didn't decompose (1 with graphite).", "Against the tabulated enthalpies of 26 whole reactions of 12 precursors (halides, carbonyls and RuO₄), for each molecule of precursor, the mean absolute error was 1.57 eV (47% of the mean size) in rev-vdW-DF2, 1.59 (47%) in r²SCAN+rVV10, 1.94 (57%) in optB88-vdW and 1.76 (52%) in RPBE. Every one was too far uphill in every method, so the methods' spread doesn't show this error. VASP repeated three of them in all but RPBE, and was a further 0.05 to 0.36 eV uphill (2% to 13% of the error). In rev-vdW-DF2, 93 differences between them of over 0.3 eV (5.1 on average) were 15% off, and 95% had the right sign. So rev-vdW-DF2 missed our pass mark (0.5 eV and 15%). For 3 that burn two precursors' ligands, the mean absolute error was 5.53 eV (8.9% of the mean size) in rev-vdW-DF2, 4.46 (7.1%) in r²SCAN+rVV10, 5.67 (9.1%) in optB88-vdW and 4.88 (7.8%) in RPBE. So rev-vdW-DF2 missed our pass mark (the same).", "Against 15 barriers of small molecules on Ru, Rh, Ir and NiAl, derived from measurements (three are those of functionals that match molecular beams, one of them RPBE), the mean absolute error was 0.41 eV (46% of the mean size) in rev-vdW-DF2, 0.50 (55%) in r²SCAN+rVV10, 0.35 (39%) in optB88-vdW and 0.16 (18%) in RPBE. On average rev-vdW-DF2 put the 7 from the gas 0.56 eV (77%) too low, the 5 splittings on the surface 0.29 eV (31%) too low and the 3 recombinations 0.28 eV (22%) too high. In rev-vdW-DF2, 29 differences between them of over 0.2 eV (0.87 on average) were 58% off, and 86% had the right sign. So rev-vdW-DF2 missed our pass mark (0.2 eV and 25%, with differences under 50% off and 85% right in sign). RPBE met it. Trends between faces are barely tested. No measured case had a halogen, a precursor or a large ligand, or was on Mo or a silicide.", "Against 9 binding energies of H, O and small molecules on Ru, Rh and Ir, derived from measurements, the mean absolute error was 0.33 eV (29% of the mean size) in rev-vdW-DF2, 0.49 (43%) in r²SCAN+rVV10, 0.33 (29%) in optB88-vdW and 0.29 (25%) in RPBE. In rev-vdW-DF2, all of them were too strong. RPBE's error is mostly that of NH₃ and two alkanes, which it binds too weakly or not at all. In rev-vdW-DF2, 7 differences between them of over 0.2 eV (0.61 on average) were 25% off, and 100% had the right sign. So rev-vdW-DF2 missed our pass mark (0.2 eV and 25%, with differences under 50% off and 85% right in sign). Trends between faces are barely tested. No measured case had a halogen, a precursor or a large ligand, or was on Mo or a compound."], "this_network": {"fragments": 72, "steps": {"with a saddle": 118, "with no saddle on their lowest proposed path": 2, "with an estimated top": 1, "left out for want of a value": 1}, "layers": 18, "left_out": ["CH3NH2* → CH3* + NH2*"]}, "how_steps_are_given": "Each functional's list is the reaction energy and the barrier (electronic, in eV), and log10 of the rate constant per second at 200, 300 and 400 °C. All are for the bare face, and count from reactants that lie apart, so crowding changes them. A rate is the constant times each reactant's coverage, and a landing's is for one site at its dose's pressure. The bonds and the prefactor are rev-vdW-DF2's, and the prefactor goes with the electronic barrier at 300 °C. The lists of fastest steps rank only scissions, chosen transfers and desorption, and not additions or most other reverse steps, which may be faster.", "cycle": {"simulation": "rev-vdW-DF2's at 375 °C", "outcome": "self-limited growth", "its last cycle's balance for each Co atom, to two figures, without traces but with side reactions, which an endless supply of gas can make huge": "Co(Me-amd)2(g) + 2.3e+06 HCOOH(g) → Co(s) + 2.3e+06 CO2(g) + 4 HCN(g) + 1700 CO(g) + 2.3e+06 H2(g) + 1700 H2O(g)", "route": "One closed route along that cycle's net flows, for one unit of Co. Others run beside it, so its net reaction needn't be the balance.", "net": {"reaction": "Co(Me-amd)2(g) + 4 HCOOH(g) → Co(s) + 4 HCN(g) + 8 CO(g) + 11 H2(g)", "electronic energy, and free energy at 200, 300 and 400 °C with each gas at 1 bar, in eV": {"rev-vdW-DF2": [16.34, 1.71, -0.73, -3.18], "r²SCAN+rVV10": [18.05, 3.42, 0.98, -1.47], "optB88-vdW": [15.45, 0.82, -1.62, -4.07], "RPBE": [13.76, -0.88, -3.31, -5.77]}, "agreement": "The functionals disagree on the sign at 300 °C, where they differ by up to 4.29 eV, or 258% of its mean size.", "by_other_methods": {"about": "Enthalpy at 298 K, partly from measurement. The gases and the solid's free atoms are in each method, in Gaussians, with rev-vdW-DF2's vibrations. The atoms condense by their elements' measured enthalpies of sublimation (CRC Handbook, 2000), and a compound forms from its elements in rev-vdW-DF2. It has no spin–orbit coupling, whose lowering of a heavy atom would put deposition further downhill. No rate or simulation uses it. Against the tabulated enthalpies of 12 reductions of gaseous halides and oxides by H₂, the mean absolute error was 0.46 eV (20% of the mean size) in ωB97M-V, 0.55 (23%) in ωB97M(2) and 0.35 (15%) in CCSD(T). So ωB97M-V missed our pass mark (0.5 eV and 15%). On the 26 reactions by which the slabs' methods were checked, the mean absolute error was 0.72 eV (21% of the mean size) in ωB97M-V, 0.85 (25%) in ωB97M(2) and 0.32 (9.4%) in CCSD(T). On the 3 that burn ligands, the mean absolute error was 1.68 eV (2.7% of the mean size) in ωB97M-V, 1.68 (2.7%) in ωB97M(2) and 0.32 (2.1%) in CCSD(T) (on the 1 that gave a value). No scored case had Rh or Ir. The double hybrid ωB97M(2) can break down on Ni and Co complexes: it gives 4.0 eV for Ni(CO)4 → Ni + 4 CO, over twice CCSD(T)'s 1.9. No scored case had Co.", "enthalpy_at_25_°C_eV": {"ωB97M-V": 11.32, "ωB97M(2)": 10.89}}}, "doses": [{"dose": "Co(Me-amd)2", "sum": "Co(Me-amd)2(g) → Co(s) + 4 HCN(g) + 7 H2(g) + 4 C*", "steps": [{"step": "Co(Me-amd)2(g) → Co(Me-amd)2*", "rev-vdW-DF2": [-3.46, 0.0, 3.7, 3.7, 3.7], "r²SCAN+rVV10": [-3.56, 0.0, 3.7, 3.7, 3.7], "optB88-vdW": [-3.42, 0.0, 3.7, 3.7, 3.7], "RPBE": [0.11, 0.11, -9.7, -9.4, -9.1]}, {"step": "Co(Me-amd)2* → Co(CH3NC(CH3)NCH2)(Me-amd)* + H*", "rev-vdW-DF2": [-0.06, 0.66, 7.4, 8.3, 9.0], "r²SCAN+rVV10": [0.13, 0.83, 5.5, 6.8, 7.7], "optB88-vdW": [0.06, 0.78, 6.1, 7.3, 8.1], "RPBE": [0.32, 1.0, 3.8, 5.4, 6.5], "bonds_at_the_saddle": "C–H 1.49 Å", "log10_prefactor": 14.2}, {"step": "Co(CH3NC(CH3)NCH2)(Me-amd)* → Co(Me-amd)* + CH3NC(CH3)NCH2*", "rev-vdW-DF2": [0.12, 0.94, 4.4, 6.2, 7.4], "r²SCAN+rVV10": [-0.26, 0.5, 9.1, 10.0, 10.7], "optB88-vdW": [0.0, 0.89, 4.9, 6.6, 7.7], "RPBE": [-0.83, 0.72, 6.8, 8.1, 9.1], "bonds_at_the_saddle": "Co–N 3.36 Å", "log10_prefactor": 14.4}, {"step": "Co(Me-amd)* → Co* + Me-amd*", "rev-vdW-DF2": [0.01, 0.22, 10.8, 11.1, 11.4], "r²SCAN+rVV10": [-0.04, 0.31, 9.8, 10.4, 10.8], "optB88-vdW": [0.03, 0.2, 11.0, 11.3, 11.6], "RPBE": [0.01, 0.17, 11.2, 11.5, 11.7], "bonds_at_the_saddle": "Co–N 2.85 Å", "log10_prefactor": 13.1}, {"step": "Me-amd* → CH3NC(CH3)NCH2* + H*", "rev-vdW-DF2": [-0.08, 0.61, 8.0, 8.9, 9.5], "r²SCAN+rVV10": [0.13, 0.75, 6.4, 7.6, 8.4], "optB88-vdW": [-0.01, 0.71, 6.9, 8.0, 8.8], "RPBE": [0.08, 0.76, 6.4, 7.5, 8.4], "bonds_at_the_saddle": "C–H 1.53 Å", "log10_prefactor": 14.2}, {"step": "CH3NC(CH3)NCH2* → CH3NC(CH3)NCH* + H*", "times": "2", "rev-vdW-DF2": [-0.24, 0.3, 11.1, 11.5, 11.8], "r²SCAN+rVV10": [-0.26, 0.26, 11.6, 11.9, 12.1], "optB88-vdW": [-0.15, 0.42, 9.9, 10.5, 10.9], "RPBE": [-0.13, 0.43, 9.8, 10.4, 10.8], "bonds_at_the_saddle": "C–H 1.58 Å", "log10_prefactor": 14.2}, {"step": "CH3NC(CH3)NCH* → CH3NC(CH3)NC* + H*", "times": "2", "rev-vdW-DF2": [-0.18, 1.0, 3.0, 4.6, 5.7], "r²SCAN+rVV10": [-0.09, 1.31, -0.3, 1.9, 3.4], "optB88-vdW": [-0.19, 1.11, 1.9, 3.7, 4.9], "RPBE": [-0.34, 1.42, -1.4, 0.9, 2.6], "bonds_at_the_saddle": "C–H 1.62 Å", "log10_prefactor": 13.4}, {"step": "CH3NC(CH3)NC* → CH2NC(CH3)NC* + H*", "times": "2", "rev-vdW-DF2": [0.01, 0.74, 5.8, 7.0, 7.8], "r²SCAN+rVV10": [-0.23, 0.78, 5.4, 6.6, 7.5], "optB88-vdW": [0.17, 0.86, 4.5, 5.9, 6.8], "RPBE": [0.43, 0.99, 3.1, 4.7, 5.8], "bonds_at_the_saddle": "C–H 1.54 Å", "log10_prefactor": 13.5}, {"step": "CH2NC(CH3)NC* → CHNC(CH3)NC* + H*", "times": "2", "rev-vdW-DF2": [-0.24, 0.38, 10.2, 10.7, 11.1], "r²SCAN+rVV10": [0.02, 0.54, 8.5, 9.3, 9.9], "optB88-vdW": [-0.21, 0.42, 9.7, 10.3, 10.8], "RPBE": [-0.25, 0.46, 9.3, 10.0, 10.5], "bonds_at_the_saddle": "C–H 1.59 Å", "log10_prefactor": 14.0}, {"step": "CHNC(CH3)NC* → CNC(CH3)NC* + H*", "times": "2", "rev-vdW-DF2": [-0.55, 0.23, 12.5, 12.8, 13.0], "r²SCAN+rVV10": [-0.6, 0.12, 13.0, 13.1, 13.1], "optB88-vdW": [-0.53, 0.27, 12.1, 12.4, 12.7], "RPBE": [-0.7, 0.07, 13.0, 13.1, 13.1], "bonds_at_the_saddle": "C–H 1.39 Å", "log10_prefactor": 14.8}, {"step": "CNC(CH3)NC* → CNC(CH2)NC* + H*", "times": "2", "rev-vdW-DF2": [0.61, 1.38, -1.5, 0.8, 2.4], "r²SCAN+rVV10": [0.6, 1.53, -3.1, -0.5, 1.3], "optB88-vdW": [0.64, 1.55, -3.3, -0.7, 1.1], "RPBE": [0.74, 2.1, -9.2, -5.5, -3.0], "bonds_at_the_saddle": "C–H 1.53 Å", "log10_prefactor": 13.0}, {"step": "CNC(CH2)NC* → CH2CNC* + CN*", "times": "2", "rev-vdW-DF2": [0.28, 1.16, 0.7, 2.7, 4.1], "r²SCAN+rVV10": [0.17, 1.3, -0.8, 1.5, 3.1], "optB88-vdW": [0.38, 1.28, -0.6, 1.7, 3.2], "RPBE": [0.86, 1.76, -5.8, -2.6, -0.4], "bonds_at_the_saddle": "N–C 1.98 Å", "log10_prefactor": 12.9}, {"step": "CH2CNC* → CH2C* + CN*", "times": "2", "rev-vdW-DF2": [-0.82, 0.32, 10.4, 11.0, 11.4], "r²SCAN+rVV10": [-1.02, 0.19, 11.8, 12.2, 12.4], "optB88-vdW": [-0.85, 0.3, 10.6, 11.2, 11.6], "RPBE": [-0.83, 0.27, 11.0, 11.5, 11.8], "bonds_at_the_saddle": "N–C 1.78 Å", "log10_prefactor": 13.9}, {"step": "CH2C* → CHC* + H*", "times": "2", "rev-vdW-DF2": [-0.21, 0.66, 7.3, 8.3, 8.9], "r²SCAN+rVV10": [-0.42, 0.54, 8.5, 9.3, 9.8], "optB88-vdW": [-0.1, 0.79, 5.9, 7.1, 8.0], "RPBE": [-0.03, 0.85, 5.3, 6.6, 7.5], "bonds_at_the_saddle": "C–H 1.37 Å", "log10_prefactor": 14.0}, {"step": "CHC* → CH* + C*", "times": "2", "rev-vdW-DF2": [0.49, 1.36, -1.0, 1.4, 3.2], "r²SCAN+rVV10": [1.23, 1.84, -6.2, -2.9, -0.5], "optB88-vdW": [0.47, 1.36, -1.1, 1.3, 3.1], "RPBE": [0.66, 1.48, -2.4, 0.3, 2.2], "bonds_at_the_saddle": "C–C 1.91 Å", "log10_prefactor": 13.3}, {"step": "CH* → C* + H*", "times": "2", "rev-vdW-DF2": [0.28, 1.03, 3.3, 5.1, 6.3], "r²SCAN+rVV10": [0.4, 1.22, 1.3, 3.4, 4.9], "optB88-vdW": [0.33, 1.09, 2.7, 4.5, 5.9], "RPBE": [0.44, 1.2, 1.6, 3.6, 5.1], "bonds_at_the_saddle": "C–H 1.66 Å", "log10_prefactor": 14.2}, {"step": "CN* + H* → HCN*", "times": "4", "rev-vdW-DF2": [-0.03, 0.89, 4.2, 5.9, 7.0], "r²SCAN+rVV10": [0.04, 1.07, 2.4, 4.3, 5.7], "optB88-vdW": [-0.03, 0.91, 4.0, 5.7, 6.9], "RPBE": [-0.04, 0.91, 4.0, 5.7, 6.9], "bonds_at_the_saddle": "C–H 1.60 Å", "log10_prefactor": 13.7}, {"step": "HCN* → HCN(g)", "times": "4", "rev-vdW-DF2": [1.91, 1.91, -3.1, 0.4, 2.8], "r²SCAN+rVV10": [2.08, 2.08, -4.9, -1.1, 1.5], "optB88-vdW": [1.76, 1.76, -1.4, 1.7, 3.9], "RPBE": [1.01, 1.01, 6.5, 8.3, 9.5], "log10_prefactor": 17.2}, {"step": "2 H* → H2*, with no saddle by assumption", "times": "7", "note": "Many starts of H2* fell apart as they relaxed on the learned potential PET-MAD, so the simulation lets it split and rejoin with no saddle, beside any path that has one. DFT didn't test that.", "reaction_energy_eV": {"rev-vdW-DF2": 0.81, "r²SCAN+rVV10": 0.94, "optB88-vdW": 0.78, "RPBE": 0.78}}, {"step": "H2* → H2(g)", "times": "7", "rev-vdW-DF2": [0.29, 0.29, 11.6, 12.0, 12.3], "r²SCAN+rVV10": [0.34, 0.34, 11.0, 11.6, 11.9], "optB88-vdW": [0.22, 0.22, 12.4, 12.7, 12.9], "RPBE": [0.02, 0.02, 13.0, 13.1, 13.1], "log10_prefactor": 14.6}, {"step": "Co* → Co(s)", "reaction_energy_eV": {"rev-vdW-DF2": -1.03, "r²SCAN+rVV10": -0.95, "optB88-vdW": -0.98, "RPBE": -0.94}}]}, {"dose": "HCOOH", "sum": "4 HCOOH(g) + 4 C* → 8 CO(g) + 4 H2(g)", "steps": [{"step": "HCOOH(g) → HCOOH*", "times": "4", "rev-vdW-DF2": [-0.65, 0.0, 5.1, 5.0, 5.0], "r²SCAN+rVV10": [-0.79, 0.0, 5.1, 5.0, 5.0], "optB88-vdW": [-0.69, 0.0, 5.1, 5.0, 5.0], "RPBE": [-0.04, 0.0, 1.8, 1.9, 2.0]}, {"step": "HCOOH* → HCOO* + H*", "times": "4", "rev-vdW-DF2": [-0.85, 0.36, 11.1, 11.5, 11.8], "r²SCAN+rVV10": [-0.94, 0.41, 10.6, 11.1, 11.4], "optB88-vdW": [-0.87, 0.37, 11.1, 11.5, 11.8], "RPBE": [-0.61, 0.47, 10.0, 10.6, 11.0], "bonds_at_the_saddle": "O–H 1.48 Å", "log10_prefactor": 14.7}, {"step": "HCOO* → HCO* + O*", "times": "4", "rev-vdW-DF2": [0.15, 0.84, 3.9, 5.4, 6.4], "r²SCAN+rVV10": [0.22, 0.85, 3.8, 5.3, 6.3], "optB88-vdW": [0.22, 0.89, 3.4, 4.9, 6.0], "RPBE": [0.51, 1.14, 0.7, 2.7, 4.2], "bonds_at_the_saddle": "O–C 1.80 Å", "log10_prefactor": 12.7}, {"step": "HCO* → CO* + H*", "times": "8", "rev-vdW-DF2": [-1.08, 0.18, 11.8, 12.1, 12.3], "r²SCAN+rVV10": [-1.0, 0.28, 10.7, 11.2, 11.5], "optB88-vdW": [-1.05, 0.18, 11.8, 12.0, 12.3], "RPBE": [-1.19, 0.15, 12.1, 12.3, 12.5], "bonds_at_the_saddle": "C–H 1.12 Å", "log10_prefactor": 13.6}, {"step": "CO* → CO(g)", "times": "8", "rev-vdW-DF2": [1.79, 1.79, -2.8, 0.4, 2.6], "r²SCAN+rVV10": [1.69, 1.69, -1.8, 1.2, 3.3], "optB88-vdW": [1.71, 1.71, -2.0, 1.0, 3.2], "RPBE": [1.22, 1.22, 3.2, 5.3, 6.8], "log10_prefactor": 16.1}, {"step": "C* + H* → CH*", "times": "4", "rev-vdW-DF2": [-0.28, 0.75, 5.6, 7.0, 8.0], "r²SCAN+rVV10": [-0.4, 0.82, 4.9, 6.4, 7.5], "optB88-vdW": [-0.33, 0.76, 5.5, 7.0, 8.0], "RPBE": [-0.44, 0.75, 5.6, 7.0, 8.0], "bonds_at_the_saddle": "C–H 1.66 Å", "log10_prefactor": 13.7}, {"step": "CH* + O* → HCO*", "times": "4", "rev-vdW-DF2": [0.82, 1.47, -2.3, 0.4, 2.4], "r²SCAN+rVV10": [0.61, 1.36, -1.2, 1.3, 3.1], "optB88-vdW": [0.83, 1.5, -2.7, 0.1, 2.1], "RPBE": [0.67, 1.46, -2.2, 0.5, 2.4], "bonds_at_the_saddle": "C–O 1.78 Å", "log10_prefactor": 13.3}, {"step": "2 H* → H2*, with no saddle by assumption", "times": "4", "values": "as above"}, {"step": "H2* → H2(g)", "times": "4", "values": "as above"}]}]}, "competing_reactions": {"fastest_steps_of_each_reactant_and_ligand": {"Co(Me-amd)2*": [{"step": "Co(Me-amd)2* → Co(CH3NC(CH3)NCH2)(Me-amd)* + H*", "values": "as above"}, {"step": "Co(Me-amd)2* → Co(Me-amd)* + Me-amd*", "rev-vdW-DF2": [0.13, 1.0, 4.1, 5.9, 7.2], "r²SCAN+rVV10": [-0.25, 0.67, 7.6, 8.8, 9.6], "optB88-vdW": [0.07, 0.94, 4.6, 6.4, 7.6], "RPBE": [-0.59, 0.7, 7.3, 8.5, 9.4], "bonds_at_the_saddle": "Co–N 2.70 Å", "log10_prefactor": 14.7}, {"step": "Co(Me-amd)2* + H* → Co(Me-amd)* + HMe-amd*", "rev-vdW-DF2": [0.54, 1.95, -5.2, -1.6, 0.9], "r²SCAN+rVV10": [0.25, 1.79, -3.4, -0.2, 2.1], "optB88-vdW": [0.5, 1.93, -4.9, -1.4, 1.1], "RPBE": [-0.04, 1.48, -0.2, 2.5, 4.4], "bonds_at_the_saddle": "Co–N 3.67 Å, N–H 1.38 Å", "log10_prefactor": 15.6}, {"step": "Co(Me-amd)2* → Co(Me-amd)2(g)", "rev-vdW-DF2": [3.46, 3.46, -11.6, -5.3, -0.8], "r²SCAN+rVV10": [3.56, 3.56, -12.6, -6.1, -1.6], "optB88-vdW": [3.42, 3.42, -11.2, -4.9, -0.5], "RPBE": [-0.11, 0.0, 13.0, 13.1, 13.1], "log10_prefactor": 25.2}], "HCOOH*": [{"step": "HCOOH* → HCOO* + H*", "values": "as above"}, {"step": "HCOOH* → HCOOH(g)", "rev-vdW-DF2": [0.65, 0.65, 9.8, 10.9, 11.6], "r²SCAN+rVV10": [0.79, 0.79, 8.3, 9.6, 10.6], "optB88-vdW": [0.69, 0.69, 9.4, 10.6, 11.4], "RPBE": [0.04, 0.04, 13.0, 13.1, 13.1], "log10_prefactor": 16.6}, {"step": "Me-amd* + HCOOH* → HMe-amd* + HCOO*", "rev-vdW-DF2": [-0.44, 0.27, 10.1, 10.5, 10.8], "r²SCAN+rVV10": [-0.44, 0.37, 9.1, 9.7, 10.1], "optB88-vdW": [-0.44, 0.21, 10.8, 11.1, 11.2], "RPBE": [-0.06, 0.41, 8.7, 9.3, 9.7], "bonds_at_the_saddle": "O–H 1.16 Å, N–H 1.38 Å", "log10_prefactor": 12.9}], "Me-amd*": [{"step": "Me-amd* + HCOOH* → HMe-amd* + HCOO*", "values": "as above"}, {"step": "Me-amd* → CH3NC(CH3)NCH2* + H*", "values": "as above"}]}, "the_precursor_alone": {"about": "One dose and purge of the precursor on the clean face at 400 °C, in rev-vdW-DF2's simulation.", "gases_given_off_less_taken_up_per_nm2": {"H2(g)": 25, "HCN(g)": 14, "Co(Me-amd)2(g)": -3.5}, "left_on_each_nm2": {"C*": 14, "C2*": 0.052}, "one_of_its_routes": "Co(Me-amd)2(g) → Co(s) + 4 HCN(g) + 7 H2(g) + 4 C*", "steps": [{"step": "Co(Me-amd)2(g) → Co(Me-amd)2*", "values": "as above"}, {"step": "Co(Me-amd)2* → Co(CH3NC(CH3)NCH2)(Me-amd)* + H*", "values": "as above"}, {"step": "Co(CH3NC(CH3)NCH2)(Me-amd)* → Co(Me-amd)* + CH3NC(CH3)NCH2*", "values": "as above"}, {"step": "Co(Me-amd)* → Co* + Me-amd*", "values": "as above"}, {"step": "Me-amd* → CH3NC(CH3)NCH2* + H*", "values": "as above"}, {"step": "CH3NC(CH3)NCH2* → CH3NC(CH3)NCH* + H*", "times": "2", "values": "as above"}, {"step": "CH3NC(CH3)NCH* → CH3NC(CH3)NC* + H*", "times": "2", "values": "as above"}, {"step": "CH3NC(CH3)NC* → CH2NC(CH3)NC* + H*", "times": "2", "values": "as above"}, {"step": "CH2NC(CH3)NC* → CHNC(CH3)NC* + H*", "times": "2", "values": "as above"}, {"step": "CHNC(CH3)NC* → CNC(CH3)NC* + H*", "times": "2", "values": "as above"}, {"step": "CNC(CH3)NC* → CNC(CH2)NC* + H*", "times": "2", "values": "as above"}, {"step": "CNC(CH2)NC* → CH2CNC* + CN*", "times": "2", "values": "as above"}, {"step": "CH2CNC* → CH2C* + CN*", "times": "2", "values": "as above"}, {"step": "CH2C* → CHC* + H*", "times": "2", "values": "as above"}, {"step": "CHC* → CH* + C*", "times": "2", "values": "as above"}, {"step": "CH* → C* + H*", "times": "2", "values": "as above"}, {"step": "CN* + H* → HCN*", "times": "4", "values": "as above"}, {"step": "HCN* → HCN(g)", "times": "4", "values": "as above"}, {"step": "2 H* → H2*, with no saddle by assumption", "times": "7", "values": "as above"}, {"step": "H2* → H2(g)", "times": "7", "values": "as above"}, {"step": "Co* → Co(s)", "values": "as above"}]}, "by_thermodynamics": {"about": "Each reactant's most favourable overall reaction by itself or with the film, whatever its rate, among the calculated solids and this network's gases, by rev-vdW-DF2's free energy at 300 °C.", "Co(Me-amd)2": {"reaction": "Co(Me-amd)2(g) → Co(s) + 7/2 C(s) + 2 N2(g) + 9/2 CH4(g)", "electronic energy, and free energy at 200, 300 and 400 °C with each gas at 1 bar, in eV": {"rev-vdW-DF2": [-3.82, -7.5, -8.17, -8.82], "r²SCAN+rVV10": [-3.8, -7.48, -8.15, -8.8], "optB88-vdW": [-3.9, -7.58, -8.25, -8.9], "RPBE": [-4.54, -8.22, -8.89, -9.55]}, "agreement": "The functionals agree on the sign at 300 °C, where they differ by up to 0.74 eV, or 9% of its mean size."}, "HCOOH": {"reaction": "HCOOH(g) → 3/4 CO2(g) + 1/4 CH4(g) + 1/2 H2O(g)", "electronic energy, and free energy at 200, 300 and 400 °C with each gas at 1 bar, in eV": {"rev-vdW-DF2": [-0.48, -0.78, -0.84, -0.9], "r²SCAN+rVV10": [-0.51, -0.81, -0.87, -0.93], "optB88-vdW": [-0.5, -0.8, -0.86, -0.92], "RPBE": [-0.62, -0.92, -0.98, -1.04]}, "agreement": "The functionals agree on the sign at 300 °C, where they differ by up to 0.14 eV, or 16% of its mean size."}}, "decomposition_in_the_gas": {"method": "Single points in Gaussian bases in our DFT code, on PBE0-D3(BJ) structures, for the single steps that a search with the learned potential OrbMol-v2 found likeliest. Saddles have transition-state theory's rates, and bonds that break without one a ceiling, from rejoining at every collision. The rates are for 10 Pa of the vapour in 100 Pa of N2, and are forward ones alone, so less is lost where the products rejoin. Surfaces, chains and routes of several steps aren't counted, and can be far faster. Against 5 measured rates of silanes' and aluminium alkyls' eliminations at high pressure, the rates were off by a mean factor of 18.1 in ωB97M-V, 19.8 in PBE0-D3(BJ) and 86.0 in r²SCAN-D4. As free-energy barriers, in ωB97M-V, 8 differences between them of over 0.2 eV (0.68 on average) were 29% off, and 100% had the right sign. So ωB97M-V missed our pass mark (tenfold, with differences under 50% off and 85% right in sign). No transition metal's rate was checked, nor the slowing at low pressure. These rates aren't in the simulation.", "Co(Me-amd)2": {"fastest_at_400_°C": "Co(Me-amd)2 → CoH(Me-amd) + CH3NC(CH3)NCH2", "log10 of a ceiling on the calculated channels' forward rate per second at 200, 300 and 400 °C": {"ωB97M-V": [-8.4, -3.3, 0.2], "PBE0-D3(BJ)": [-9.8, -4.4, -0.7], "r²SCAN-D4": [-8.3, -3.6, -0.1], "ωB97M(2)": [-9.2, -4.0, -0.3]}}, "HCOOH": {"fastest_at_400_°C": "HCOOH → H2O + CO", "log10 of the calculated channels' forward rate per second at 200, 300 and 400 °C": {"ωB97M-V": [-18.4, -13.1, -9.4], "PBE0-D3(BJ)": [-18.0, -12.8, -9.1], "r²SCAN-D4": [-16.7, -11.7, -8.2], "ωB97M(2)": [-18.3, -13.0, -9.3], "CCSD(T)": [-18.4, -13.1, -9.3]}}}}, "simulated_growth": {"about": "Simulated every 25 °C. Growth is the metal's atoms a nm² in the last cycle, and counts from 0.15. It's unlimited, as in chemical vapour deposition, if it's over 30 or if a dose of the precursor by itself still deposits over a quarter as much after 200 to 1,900 s of it, on the shared steps, which lack any traps or routes that this cycle's add. That deposit may then still be changing, by tenfold or more. What one reactant deposits otherwise is named at about that share, and etching is a net loss of the metal. Such rates assume an endless supply of gas. Self-limited growth needn't be saturated, since the cycle may clear the residues that stop a reactant by itself. A window is where growth is self-limited, the metal's share of the deposit is within 9 at.% of the film's, the precursor doesn't go on depositing with its residues, and no foreign solid is named. One is named only if it's favoured at the end of every dose (in unlimited growth, of the precursor's), among the elements and the incomplete set of compounds, nearly all binary, that were calculated. The face also has to hold over one atom a nm² of each of its foreign elements, even if only in whole ligands, so a solid may be favoured within a window too. Of several, the one that gains most for each of its atoms is named, though another may be more stable. All four functionals put every checked deposition from a halide, a carbonyl or RuO4 too far uphill, by about half of its enthalpy's mean size, so a lack of growth, or etching, may be false even where they agree.", "doubt": "With no Hubbard U, rev-vdW-DF2 forms CoO from its elements with a static energy of -1.58 eV, 32% less in size than r²SCAN+rVV10's -2.33, so it may miss an oxide. The precursor's carbon has no sink in the model's main runs, so any that stays shuts the face, and limits the growth by assumption. A lack of deposition by the precursor alone, or a window's upper end, is therefore no sign that it's stable. In the other limit, if its carbon can also become graphite with no barrier, which may be too easy, the precursor alone first goes on depositing at 250 °C in rev-vdW-DF2. Only bare C atoms and chains become graphite, so any other fragments can jam the face, and delay that by over 100 K. Each functional takes free Co(Me-amd)2 at its own lowest spin, with 1 unpaired electron in rev-vdW-DF2, but 3 in r²SCAN+rVV10. On the face they all began from rev-vdW-DF2's spin, so one that favours another may bind it too weakly, by up to several tenths of an eV. Near or below the simulated amounts of C*, DFT's layers rebuild the face or react, so their saturation is unsure, and a real face may go on reacting.", "rev-vdW-DF2": {"outcomes": {"50 to 225 °C": "no growth of Co, with solid C favoured", "250 to 300 °C": "self-limited growth, with solid C favoured", "325 to 650 °C": "self-limited growth"}, "°C": [100, 150, 200, 250, 300, 350, 400], "Co in a cycle": [0, 0, 0, 0.21, 2.1, 3.5, 3.8], "Co from the precursor alone, with no sink for its carbon": [0, 0, 0, 0, 0, 0, 0], "Co from the precursor alone, if its residues can form solids, and its carbon graphite, with no barrier": [0, 0, 0, 0.4, 1.8, 12, 78], "C left in broken ligands by its first dose": [12, 12, 12, 11, 9.8, 14, 14], "at_225_°C_where_the_cycles_give_no_growth": {"left_on_each_nm2": {"C*": 12, "O*": 5.2, "CNC(CH3)NC*": 0.44, "CN*": 0.056}, "most_limiting_step": "None was confirmed. Making CNC(CH2)NC* → CH2CNC* + CN* ten times faster both ways raises the growth a few cycles later from 0.025 to 0.046, the most of 26 tried that pile up no residue, but that gain fades. Over the last 20 of 200 more cycles the mean growth is 0.026 with that haste, and 0.024 without. No other step was followed so long."}}, "r²SCAN+rVV10": {"outcomes": {"50 to 75 °C": "no growth of Co", "100 to 125 °C": "self-limited growth, with solid C favoured", "150 to 275 °C": "no growth of Co, with solid C favoured", "300 to 425 °C": "self-limited growth, with solid C favoured", "450 to 650 °C": "self-limited growth"}, "°C": [100, 150, 200, 250, 300, 350, 400], "Co in a cycle": [0.17, 0, 0, 0.0086, 0.65, 1.8, 2.2], "Co from the precursor alone, with no sink for its carbon": [0.0061, 0, 0, 0, 0, 0, 0], "Co from the precursor alone, if its residues can form solids, and its carbon graphite, with no barrier": [0.0061, 0, 0, 0.0067, 0.32, 2.2, 9.3], "still_changing_in_the_last_cycle": "125 °C", "earlier_cycles_that_did_grow_where_the_last_doesn't,_if_ten_or_more": {"150 °C": 18}, "C left in broken ligands by its first dose": [12, 12, 12, 12, 12, 8.2, 9.5], "at_75_°C_where_the_cycles_give_no_growth": {"left_on_each_nm2": {"CO*": 9.4, "H*": 6.0, "O*": 4.7}, "most_limiting_step": "CO* → CO(g), in the dose and purge of HCOOH. Its barrier on the bare face is 1.69 eV. Made ten times faster both ways, it raises the growth a few cycles later from 0.025 to 0.12, the most of 15 tried that pile up no residue. Over the last 20 of 200 more cycles the mean growth is 0.12 with that haste, and 0.025 without."}}, "optB88-vdW": {"outcomes": {"50 to 250 °C": "no growth of Co, with solid C favoured", "275 to 325 °C": "self-limited growth, with solid C favoured", "350 to 650 °C": "self-limited growth"}, "°C": [100, 150, 200, 250, 300, 350, 400], "Co in a cycle": [0, 0, 0, 0.077, 1.2, 2.6, 3.7], "Co from the precursor alone, with no sink for its carbon": [0, 0, 0, 0.02, 0, 0, 0], "Co from the precursor alone, if its residues can form solids, and its carbon graphite, with no barrier": [0, 0, 0, 0.052, 0.79, 2.6, 14], "C left in broken ligands by its first dose": [12, 12, 12, 12, 10, 11, 14], "at_250_°C_where_the_cycles_give_no_growth": {"left_on_each_nm2": {"O*": 4.9, "CNC(CH3)NC*": 2.7, "C*": 0.56, "CN*": 0.18}, "most_limiting_step": "CNC(CH2)NC* → CH2CNC* + CN*, in the dose and purge of HCOOH. Its barrier on the bare face is 1.28 eV. Made ten times faster both ways, it raises the growth a few cycles later from 0.077 to 0.17, the most of 36 tried that pile up no residue. Over the last 20 of 200 more cycles the mean growth is 0.17 with that haste, and 0.077 without."}}, "RPBE": {"outcomes": {"50 to 650 °C": "no growth of Co"}, "°C": [100, 150, 200, 250, 300, 350, 400], "Co in a cycle": [0, 0, 0, 0, 0, 0, 0], "Co from the precursor alone, with no sink for its carbon": [0, 0, 0, 0, 0, 0, 0], "Co from the precursor alone, if its residues can form solids, and its carbon graphite, with no barrier": [0, 0, 0, 0, 0, 0, 0], "C left in broken ligands by its first dose": [0, 0, 0, 0, 0, 0, 0], "at_400_°C_where_the_cycles_give_no_growth": {"left_on_each_nm2": {"O*": 4.8}}}, "rev-vdW-DF2, if every adsorbate crowds every other": {"50 °C": "no growth of Co", "75 to 275 °C": "no growth of Co, with solid C favoured", "300 °C": "self-limited growth, with solid C favoured", "325 to 650 °C": "self-limited growth"}}, "one_simulated_cycle": {"about": "Cycle 3 of rev-vdW-DF2's simulation at 375 °C, on each nm². Only the largest amounts are given.", "doses": [{"dose": "Co(Me-amd)2", "gases_given_off_less_taken_up": {"H2(g)": 25, "HCN(g)": 14, "Co(Me-amd)2(g)": -3.6, "CO(g)": 0.98}, "left_after_its_purge": {"C*": 13, "O*": 3.1, "C2*": 0.1}}, {"dose": "HCOOH", "gases_given_off_less_taken_up": {"HCOOH(g)": -8200000, "H2(g)": 8200000, "CO2(g)": 8200000, "CO(g)": 6100, "H2O(g)": 6000, "C2H4(g)": 0.025}, "left_after_its_purge": {"O*": 4.1}}]}, "simulated_window_up_to_400_°C": {"rev-vdW-DF2": "325 to 400 °C", "r²SCAN+rVV10": "none", "optB88-vdW": "350 to 400 °C", "RPBE": "none", "agreement": "The functionals disagree on whether there is one.", "rev-vdW-DF2, if every adsorbate crowds every other": "325 to 400 °C", "rev-vdW-DF2, if the steps whose tops weren't found have no barrier": "325 to 400 °C", "what the precursor's own deposition leaves of each window if its carbon can also become graphite with no barrier": {"rev-vdW-DF2": "none", "optB88-vdW": "none"}, "caveat": "Within rev-vdW-DF2's window, a long dose of the precursor by itself favours solid C. It might go on decomposing on that solid, which the model can't show, so a real window may end far lower.", "solids_within_a_cycle": "At 375 °C rev-vdW-DF2 favours solid C after Co(Me-amd)2, by 0.80 eV an atom. The model keeps such atoms on top, for another dose to remove, so a real film may be less pure, or that solid.", "self-limited growth, without the window's other conditions": {"rev-vdW-DF2": "250 to 400 °C", "r²SCAN+rVV10": "100 to 125 and 300 to 400 °C", "optB88-vdW": "275 to 400 °C", "RPBE": "none"}}}